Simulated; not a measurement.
{"material": "amorphous Al₁O₀.₃₃N₀.₇₈ on monolayer MoSe₂", "family": "amorphous insulators on monolayer channels", "design": {"channel": "MoSe2", "host": "Al", "guest": null, "share": 0.1, "nitrogen": 0.7}, "what": "one periodic stack of amorphous Al₁O₀.₃₃N₀.₇₈ and monolayer MoSe₂, with two interfaces", "formula": "Al78Mo12H8N62O28Se24", "method": "A stack is periodic, with one perfect trigonal prismatic sheet of 12 formula units between the two faces of a film of the insulator. The film was melted and quenched alone by the learned potential PET-MAD, with every mass set to 25 u, and four hydrogens on each face, which extra anions balance (two H₂O in an oxide). Restraints kept it within 21 Å, the anions apart, and each hydrogen on an anion near its face. That potential, with D3's dispersion, laid the sheet on the film and set the stack's height. Then r²SCAN+rVV10 relaxed its atoms for up to about eight steps at Γ, and r²SCAN at one other k-point lined up the sheet and the film's middle by the potentials at their atoms. The insulator's edges are medians over 6 cells of the glass alone, which PET-MAD quenched and r²SCAN relaxed. They are from PBE0 with 1/ε∞ of exact exchange, in one snapshot of PET-MAD's zero-point and 300 K vibrations. The sheet is cut from the 2H crystal, as r²SCAN+rVV10 relaxes that. Its edges are the free sheet's in HSE06, each moved as spin–orbit coupling moves r²SCAN's. The code is our DFT code, but for the crystal, the spin–orbit shifts and the glass's ε∞, which are VASP's.", "check_against_measurements": {"summary": "This method failed its check, against 20 barriers for holes by photoemission on MoS₂ and WS₂ of one or more layers. A change of insulator was 1.31 eV off (root mean square), where 0.5 was allowed and predicting no change gives 1.28. The values were 1.0 eV off, and the worst, one each of TiO₂ and ZnO, 2.5 eV. Three changes of channel on silica were 0.95 eV off, against 0.57. Six conduction edges by internal photoemission were from 0.4 eV too low to 1.4 eV too high. These figures are from before hydrogen was tethered to the anions in the melt. The channel's gap, which the barrier for electrons subtracts, is unchecked, as are the density, the permittivity and the bonds.", "properties": {}}, "caveats": ["The barriers rest on the dipoles of the film's faces, which the potential and the assumed amount of hydrogen set, and the standard errors leave that out. The potential feels no long-range field, and nothing keeps a film unpolarised. So a stack's barriers are for the film's middle, between faces whose own can differ by 2 eV. An insulator that is grown on a sheet may meet it quite differently, and its screening of the sheet's gap isn't included.", "A stack has a gap if r²SCAN gives it over 0.3 eV at its one k-point. The others are averaged in, and the mean is unsound if they are the majority.", "By our own rule, a cell is partly crystallised if its cations' strongest Bragg peak is over half a perfect crystal's. Glassy ones have 0.15 to 0.4 of it, and some lie between.", "The hybrid's gaps of these glasses can miss those of real films by about 2 eV either way. Silica's is 9.9 eV against a measured 8.9 (Afanas'ev and Stesmans, 2000).", "The quick quench leaves defects in some films, such as molecules of water, or silicon with under four anions."], "this_stack": {"electron_barrier_ev": 0.705, "hole_barrier_ev": 1.859, "r2scan_gap_at_one_k_point_ev": 1.375}, "mean_of_all_stacks": {"electron_barrier_ev": 1.327, "hole_barrier_ev": 1.237, "percent_with_a_gap": 93.75}, "partly_crystallised": false, "strongest_bragg_peak_of_the_cations": 0.213, "closest_pair_across_without_hydrogen": {"atoms": "Se–Al", "angstrom": 2.63}, "hydrogens_on_no_anion": 0, "oxygens_with_two_or_more_hydrogens": 0, "quench_ps": 13.8, "structure_from_learned_potential": {"lattice_angstrom": [[11.46, 0.0, 0.0], [-5.73, 9.924, 0.0], [0.0, 0.0, 27.079]], "sites_fractional": [["Mo", 0.174, 0.6656, 0.0576], ["Se", 0.8434, 0.3359, 0.998], ["Se", 0.8431, 0.3358, 0.12], ["Mo", 0.3438, 0.0008, 0.0583], ["Se", 0.009, 0.6712, 0.9985], ["Se", 0.0096, 0.6679, 0.1201], ["Mo", 0.1768, 0.1707, 0.0588], ["Se", 0.8436, 0.8361, 0.9984], ["Se", 0.8407, 0.8335, 0.1205], ["Mo", 0.3428, 0.5013, 0.058], ["Se", 0.0082, 0.1671, 0.9983], ["Se", 0.0097, 0.1687, 0.1203], ["Mo", 0.5101, 0.8338, 0.0578], ["Se", 0.1742, 0.4994, 0.9966], ["Se", 0.1767, 0.5018, 0.1196], ["Mo", 0.5096, 0.336, 0.0581], ["Se", 0.1756, 0.0015, 0.9979], ["Se", 0.1802, 0.0054, 0.1189], ["Mo", 0.6757, 0.6679, 0.0585], ["Se", 0.3424, 0.3344, 0.9967], ["Se", 0.3436, 0.3366, 0.1194], ["Mo", 0.8416, 0.0016, 0.0599], ["Se", 0.5099, 0.6677, 0.9967], ["Se", 0.5087, 0.6678, 0.1191], ["Mo", 0.6765, 0.1684, 0.0589], ["Se", 0.3421, 0.8337, 0.9965], ["Se", 0.3408, 0.8294, 0.1168], ["Mo", 0.8428, 0.5025, 0.0586], ["Se", 0.509, 0.1676, 0.998], ["Se", 0.5101, 0.1697, 0.1187], ["Mo", 0.0091, 0.8352, 0.0599], ["Se", 0.6768, 0.5017, 0.997], ["Se", 0.6753, 0.5017, 0.1198], ["Mo", 0.0095, 0.3344, 0.059], ["Se", 0.6776, 0.0029, 0.9975], ["Se", 0.6718, 0.0004, 0.1207], ["N", 0.7209, 0.4244, 0.3428], ["Al", 0.5494, 0.5038, 0.5771], ["N", 0.0324, 0.1253, 0.3098], ["O", 0.5166, 0.582, 0.7735], ["Al", 0.5383, 0.0592, 0.2241], ["O", 0.1406, 0.6555, 0.2231], ["N", 0.0499, 0.0467, 0.4205], ["O", 0.266, 0.5792, 0.7582], ["Al", 0.864, 0.1974, 0.4024], ["Al", 0.1133, 0.0409, 0.2807], ["Al", 0.9172, 0.3446, 0.5966], ["N", 0.388, 0.9215, 0.4846], ["N", 0.4601, 0.7095, 0.6886], ["Al", 0.4175, 0.876, 0.4223], ["Al", 0.3679, 0.4903, 0.4912], ["N", 0.8034, 0.1288, 0.3379], ["N", 0.0947, 0.9161, 0.7302], ["O", 0.5773, 0.8599, 0.5209], ["O", 0.9591, 0.3184, 0.4872], ["N", 0.3719, 0.964, 0.2036], ["Al", 0.5969, 0.2993, 0.2982], ["Al", 0.3384, 0.3065, 0.2879], ["N", 0.2879, 0.8608, 0.7746], ["O", 0.823, 0.1049, 0.7572], ["Al", 0.2313, 0.2259, 0.8174], ["O", 0.8762, 0.9067, 0.809], ["O", 0.1615, 0.6357, 0.844], ["N", 0.5279, 0.4953, 0.5071], ["Al", 0.0642, 0.8381, 0.5667], ["Al", 0.0455, 0.9532, 0.6694], ["Al", 0.8808, 0.5863, 0.3457], ["Al", 0.5261, 0.477, 0.8228], ["Al", 0.2845, 0.9742, 0.7238], ["Al", 0.6159, 0.2378, 0.5708], ["N", 0.6613, 0.412, 0.5904], ["Al", 0.3118, 0.9716, 0.3388], ["Al", 0.6371, 0.287, 0.3889], ["O", 0.2928, 0.8443, 0.2931], ["O", 0.518, 0.3931, 0.2868], ["N", 0.1284, 0.9347, 0.3304], ["N", 0.7567, 0.203, 0.5729], ["N", 0.1639, 0.5515, 0.6433], ["N", 0.0495, 0.3087, 0.3801], ["O", 0.5776, 0.973, 0.2694], ["N", 0.6375, 0.055, 0.6794], ["Al", 0.1176, 0.1804, 0.3739], ["N", 0.3564, 0.504, 0.4264], ["Al", 0.2558, 0.0209, 0.2137], ["Al", 0.9526, 0.6726, 0.4609], ["Al", 0.0979, 0.6343, 0.5992], ["O", 0.0639, 0.8243, 0.5003], ["O", 0.0965, 0.6347, 0.4677], ["N", 0.355, 0.1629, 0.7192], ["Al", 0.0147, 0.7441, 0.7551], ["N", 0.2825, 0.151, 0.2557], ["Al", 0.7586, 0.7101, 0.7123], ["Al", 0.3079, 0.7919, 0.2307], ["Al", 0.7058, 0.6656, 0.5052], ["N", 0.7974, 0.0743, 0.4583], ["Al", 0.4502, 0.422, 0.3965], ["N", 0.3981, 0.4831, 0.6064], ["Al", 0.7138, 0.4292, 0.6598], ["N", 0.77, 0.814, 0.4644], ["N", 0.7927, 0.5601, 0.4952], ["O", 0.8773, 0.4339, 0.6451], ["Al", 0.8406, 0.5263, 0.5579], ["N", 0.5188, 0.1406, 0.3432], ["Al", 0.2218, 0.4442, 0.5962], ["O", 0.0068, 0.0948, 0.5281], ["Al", 0.4528, 0.091, 0.5058], ["N", 0.1121, 0.1776, 0.7658], ["N", 0.2368, 0.7922, 0.5665], ["Al", 0.0574, 0.2684, 0.5253], ["Al", 0.7684, 0.7613, 0.2651], ["Al", 0.3, 0.9624, 0.6119], ["Al", 0.98, 0.256, 0.3145], ["N", 0.3179, 0.4189, 0.7055], ["N", 0.2121, 0.4519, 0.5231], ["N", 0.1796, 0.0522, 0.8363], ["O", 0.3425, 0.9138, 0.6693], ["O", 0.9751, 0.3214, 0.7085], ["Al", 0.6411, 0.5529, 0.3146], ["Al", 0.5364, 0.7388, 0.7519], ["N", 0.5867, 0.6612, 0.2778], ["N", 0.1435, 0.9686, 0.612], ["O", 0.5393, 0.8852, 0.605], ["Al", 0.0556, 0.5366, 0.2668], ["Al", 0.618, 0.406, 0.482], ["Al", 0.7019, 0.0663, 0.6189], ["N", 0.634, 0.2904, 0.8921], ["N", 0.6562, 0.2227, 0.2525], ["N", 0.9853, 0.4951, 0.5561], ["N", 0.3182, 0.6044, 0.3377], ["Al", 0.4897, 0.8839, 0.6709], ["Al", 0.1887, 0.6659, 0.7814], ["Al", 0.2205, 0.9069, 0.8321], ["N", 0.9115, 0.7093, 0.4002], ["Al", 0.7716, 0.2134, 0.4888], ["Al", 0.0049, 0.6122, 0.8571], ["N", 0.5662, 0.1237, 0.7801], ["N", 0.0281, 0.7746, 0.8275], ["Al", 0.0424, 0.7775, 0.2874], ["N", 0.2987, 0.4229, 0.2506], ["N", 0.0433, 0.2876, 0.5928], ["N", 0.4509, 0.0667, 0.5726], ["N", 0.2985, 0.3173, 0.3553], ["Al", 0.661, 0.8944, 0.4605], ["Al", 0.9259, 0.0102, 0.4688], ["Al", 0.6597, 0.8419, 0.5748], ["N", 0.8256, 0.6528, 0.7597], ["N", 0.4241, 0.7309, 0.2285], ["Al", 0.2335, 0.2263, 0.7075], ["Al", 0.7568, 0.4619, 0.8775], ["Al", 0.9875, 0.11, 0.6054], ["Al", 0.5367, 0.1874, 0.8413], ["Al", 0.468, 0.9456, 0.8028], ["N", 0.5933, 0.5942, 0.3773], ["Al", 0.2334, 0.7142, 0.341], ["N", 0.844, 0.6733, 0.2926], ["N", 0.6111, 0.2448, 0.5005], ["O", 0.0082, 0.3712, 0.2686], ["O", 0.9058, 0.5613, 0.9098], ["Al", 0.7984, 0.6963, 0.6205], ["Al", 0.2851, 0.57, 0.692], ["Al", 0.4419, 0.8878, 0.5506], ["O", 0.7096, 0.8203, 0.7338], ["Al", 0.8473, 0.9974, 0.3146], ["N", 0.0495, 0.6274, 0.3207], ["Al", 0.0747, 0.4914, 0.5016], ["N", 0.9407, 0.6807, 0.5953], ["N", 0.6922, 0.5881, 0.8579], ["Al", 0.0493, 0.9956, 0.7844], ["O", 0.8557, 0.4739, 0.8233], ["Al", 0.5248, 0.2461, 0.7479], ["Al", 0.9832, 0.1816, 0.7246], ["Al", 0.7472, 0.9405, 0.7822], ["Al", 0.843, 0.7316, 0.8216], ["N", 0.3406, 0.3959, 0.8302], ["O", 0.803, 0.9907, 0.6008], ["N", 0.4008, 0.0013, 0.8594], ["O", 0.7619, 0.2696, 0.4228], ["Al", 0.6483, 0.1052, 0.312], ["Al", 0.2067, 0.7983, 0.4962], ["O", 0.5332, 0.3284, 0.8064], ["N", 0.0513, 0.118, 0.6706], ["N", 0.6897, 0.7002, 0.5714], ["N", 0.0763, 0.8964, 0.2336], ["Al", 0.476, 0.5329, 0.6683], ["Al", 0.704, 0.163, 0.7337], ["O", 0.8384, 0.8743, 0.3581], ["Al", 0.3328, 0.4721, 0.7726], ["N", 0.7026, 0.3475, 0.721], ["N", 0.7842, 0.9214, 0.254], ["N", 0.5369, 0.8247, 0.4123], ["Al", 0.0089, 0.9, 0.3809], ["O", 0.537, 0.3422, 0.4235], ["N", 0.2772, 0.8449, 0.3882], ["O", 0.8754, 0.82, 0.6654], ["Al", 0.7576, 0.7352, 0.4001], ["Al", 0.597, 0.8313, 0.251], ["Al", 0.2303, 0.4397, 0.3747], ["Al", 0.0117, 0.4774, 0.689], ["Al", 0.8323, 0.4917, 0.7608], ["N", 0.6615, 0.5699, 0.6664], ["N", 0.0273, 0.5936, 0.7391], ["Al", 0.4677, 0.6595, 0.385], ["Al", 0.4017, 0.6028, 0.2728], ["N", 0.5681, 0.8655, 0.7979], ["H", 0.1981, 0.3902, 0.2485], ["H", 0.3264, 0.4205, 0.2149], ["H", 0.7465, 0.282, 0.2358], ["H", 0.0103, 0.861, 0.205], ["H", 0.6607, 0.2482, 0.9193], ["H", 0.674, 0.6223, 0.8903], ["H", 0.4135, 0.9843, 0.8953], ["H", 0.1367, 0.0313, 0.8707]]}, "structure_after_r2scan": {"lattice_angstrom": [[11.46, 0.0, 0.0], [-5.73, 9.924, 0.0], [0.0, 0.0, 27.079]], "sites_fractional": [["Mo", 0.1942, 0.666, 0.0572], ["Se", 0.8626, 0.3357, 0.9964], ["Se", 0.8632, 0.336, 0.1193], ["Mo", 0.3629, 0.9989, 0.0578], ["Se", 0.0294, 0.6699, 0.997], ["Se", 0.0283, 0.6672, 0.1194], ["Mo", 0.1958, 0.1705, 0.0577], ["Se", 0.8627, 0.8349, 0.9967], ["Se", 0.8599, 0.833, 0.1196], ["Mo", 0.3623, 0.5018, 0.0573], ["Se", 0.0281, 0.1673, 0.9964], ["Se", 0.0291, 0.1688, 0.1198], ["Mo", 0.5291, 0.8331, 0.057], ["Se", 0.1945, 0.4999, 0.9957], ["Se", 0.1956, 0.501, 0.1193], ["Mo", 0.5285, 0.3347, 0.0578], ["Se", 0.1953, 0.0009, 0.9969], ["Se", 0.1981, 0.0046, 0.118], ["Mo", 0.6949, 0.6673, 0.0576], ["Se", 0.3627, 0.3351, 0.9959], ["Se", 0.3627, 0.3366, 0.1191], ["Mo", 0.8624, 0.0015, 0.0585], ["Se", 0.5292, 0.6672, 0.9956], ["Se", 0.5285, 0.6674, 0.1191], ["Mo", 0.6965, 0.1684, 0.058], ["Se", 0.3617, 0.8329, 0.9954], ["Se", 0.3615, 0.8295, 0.117], ["Mo", 0.8624, 0.5023, 0.0576], ["Se", 0.5273, 0.1658, 0.9976], ["Se", 0.5298, 0.1674, 0.1189], ["Mo", 0.0279, 0.834, 0.0585], ["Se", 0.6949, 0.5004, 0.9965], ["Se", 0.6953, 0.5013, 0.1194], ["Mo", 0.0289, 0.3342, 0.0578], ["Se", 0.6969, 0.0022, 0.9965], ["Se", 0.6936, 0.0003, 0.12], ["N", 0.7154, 0.4236, 0.343], ["Al", 0.5455, 0.5034, 0.5774], ["N", 0.0298, 0.1239, 0.3098], ["O", 0.512, 0.5826, 0.7735], ["Al", 0.5307, 0.0583, 0.2249], ["O", 0.1381, 0.6523, 0.2225], ["N", 0.0493, 0.0463, 0.4209], ["O", 0.2648, 0.5835, 0.7583], ["Al", 0.8605, 0.1967, 0.4024], ["Al", 0.1107, 0.0395, 0.2806], ["Al", 0.9138, 0.3453, 0.5968], ["N", 0.3838, 0.9223, 0.4843], ["N", 0.4578, 0.7103, 0.6882], ["Al", 0.4129, 0.8753, 0.422], ["Al", 0.3644, 0.4908, 0.4914], ["N", 0.8009, 0.1278, 0.3379], ["N", 0.0914, 0.9182, 0.7311], ["O", 0.5718, 0.8592, 0.5206], ["O", 0.9549, 0.3186, 0.4882], ["N", 0.3665, 0.9602, 0.203], ["Al", 0.5909, 0.2974, 0.2987], ["Al", 0.3341, 0.3043, 0.2879], ["N", 0.2823, 0.8616, 0.7755], ["O", 0.819, 0.1063, 0.7576], ["Al", 0.2237, 0.229, 0.8195], ["O", 0.8724, 0.9079, 0.8094], ["O", 0.1542, 0.6302, 0.844], ["N", 0.5242, 0.4944, 0.5073], ["Al", 0.0628, 0.8382, 0.5672], ["Al", 0.0421, 0.9548, 0.67], ["Al", 0.8766, 0.5843, 0.3457], ["Al", 0.5203, 0.478, 0.8231], ["Al", 0.2809, 0.9754, 0.7243], ["Al", 0.6115, 0.238, 0.5714], ["N", 0.6574, 0.4127, 0.591], ["Al", 0.306, 0.9671, 0.3386], ["Al", 0.6332, 0.2853, 0.389], ["O", 0.2889, 0.8412, 0.293], ["O", 0.5135, 0.392, 0.2871], ["N", 0.1247, 0.933, 0.3302], ["N", 0.7525, 0.2034, 0.5731], ["N", 0.1597, 0.5523, 0.6433], ["N", 0.046, 0.3069, 0.3802], ["O", 0.5743, 0.9725, 0.2692], ["N", 0.6333, 0.0548, 0.6794], ["Al", 0.1145, 0.1791, 0.3737], ["N", 0.3531, 0.503, 0.4263], ["Al", 0.2511, 0.0185, 0.2129], ["Al", 0.9485, 0.6729, 0.4611], ["Al", 0.0927, 0.6348, 0.5995], ["O", 0.0583, 0.8234, 0.5006], ["O", 0.0927, 0.6349, 0.468], ["N", 0.3515, 0.1632, 0.7185], ["Al", 0.0115, 0.746, 0.7559], ["N", 0.2809, 0.1481, 0.2561], ["Al", 0.7553, 0.7118, 0.7128], ["Al", 0.3047, 0.7896, 0.2306], ["Al", 0.7013, 0.6651, 0.5053], ["N", 0.7941, 0.0736, 0.4583], ["Al", 0.447, 0.4207, 0.3965], ["N", 0.3946, 0.4848, 0.6066], ["Al", 0.711, 0.4311, 0.6602], ["N", 0.7665, 0.8137, 0.4644], ["N", 0.7889, 0.5605, 0.4953], ["O", 0.874, 0.4344, 0.6457], ["Al", 0.8366, 0.5269, 0.5582], ["N", 0.516, 0.1393, 0.3435], ["Al", 0.2176, 0.4452, 0.5969], ["O", 0.0041, 0.0956, 0.5283], ["Al", 0.449, 0.0924, 0.5055], ["N", 0.1098, 0.1803, 0.7662], ["N", 0.2307, 0.7946, 0.5665], ["Al", 0.054, 0.2692, 0.5258], ["Al", 0.7641, 0.7598, 0.2661], ["Al", 0.297, 0.9649, 0.6124], ["Al", 0.9772, 0.2545, 0.3144], ["N", 0.3144, 0.4208, 0.7057], ["N", 0.2085, 0.4534, 0.5235], ["N", 0.1729, 0.0549, 0.8376], ["O", 0.3384, 0.9137, 0.6697], ["O", 0.9766, 0.3252, 0.7093], ["Al", 0.6377, 0.5511, 0.3148], ["Al", 0.5317, 0.7395, 0.7522], ["N", 0.583, 0.6597, 0.278], ["N", 0.1395, 0.969, 0.6126], ["O", 0.5349, 0.8864, 0.6048], ["Al", 0.0516, 0.5341, 0.266], ["Al", 0.615, 0.4062, 0.482], ["Al", 0.6981, 0.0664, 0.619], ["N", 0.6312, 0.2918, 0.8914], ["N", 0.6508, 0.2212, 0.253], ["N", 0.9813, 0.496, 0.5565], ["N", 0.3146, 0.6025, 0.3373], ["Al", 0.4856, 0.8841, 0.6708], ["Al", 0.1845, 0.6667, 0.7821], ["Al", 0.2157, 0.911, 0.8329], ["N", 0.9078, 0.7086, 0.4], ["Al", 0.7677, 0.2131, 0.4892], ["Al", 0.0009, 0.6128, 0.8578], ["N", 0.5604, 0.1244, 0.7802], ["N", 0.0245, 0.7753, 0.828], ["Al", 0.0378, 0.776, 0.2873], ["N", 0.2948, 0.4206, 0.2502], ["N", 0.04, 0.2881, 0.5932], ["N", 0.4467, 0.0674, 0.5724], ["N", 0.2951, 0.3162, 0.3553], ["Al", 0.6572, 0.8938, 0.4604], ["Al", 0.9232, 0.0101, 0.4689], ["Al", 0.6551, 0.8422, 0.5746], ["N", 0.8228, 0.6549, 0.7603], ["N", 0.4226, 0.7301, 0.2279], ["Al", 0.2307, 0.2282, 0.7079], ["Al", 0.7526, 0.4644, 0.8782], ["Al", 0.9836, 0.1103, 0.6057], ["Al", 0.5313, 0.189, 0.8412], ["Al", 0.4625, 0.9462, 0.8035], ["N", 0.5901, 0.5934, 0.3775], ["Al", 0.2287, 0.7106, 0.3407], ["N", 0.8392, 0.6709, 0.2929], ["N", 0.6088, 0.2452, 0.501], ["O", 0.0056, 0.3694, 0.2684], ["O", 0.9013, 0.5662, 0.9103], ["Al", 0.7955, 0.6988, 0.6206], ["Al", 0.2815, 0.5717, 0.6922], ["Al", 0.4372, 0.8893, 0.5505], ["O", 0.7052, 0.8214, 0.7342], ["Al", 0.8447, 0.9967, 0.3144], ["N", 0.0448, 0.625, 0.32], ["Al", 0.0704, 0.4917, 0.5018], ["N", 0.9368, 0.6817, 0.5957], ["N", 0.6867, 0.5892, 0.858], ["Al", 0.0454, 0.9983, 0.7846], ["O", 0.8513, 0.4765, 0.8239], ["Al", 0.5202, 0.2476, 0.7478], ["Al", 0.9801, 0.1832, 0.7252], ["Al", 0.7432, 0.9415, 0.7824], ["Al", 0.8392, 0.7327, 0.8224], ["N", 0.3352, 0.3992, 0.8309], ["O", 0.7988, 0.9907, 0.6006], ["N", 0.3961, 0.0035, 0.8597], ["O", 0.7585, 0.2689, 0.4228], ["Al", 0.6462, 0.1055, 0.3117], ["Al", 0.2023, 0.7994, 0.4957], ["O", 0.5265, 0.329, 0.8062], ["N", 0.0473, 0.1191, 0.6712], ["N", 0.6858, 0.7006, 0.5715], ["N", 0.072, 0.8948, 0.2334], ["Al", 0.4733, 0.5372, 0.6686], ["Al", 0.6972, 0.161, 0.7341], ["O", 0.8358, 0.8746, 0.3585], ["Al", 0.328, 0.4733, 0.7727], ["N", 0.6988, 0.3483, 0.7213], ["N", 0.781, 0.9197, 0.2542], ["N", 0.5325, 0.8239, 0.4121], ["Al", 0.0064, 0.8989, 0.3811], ["O", 0.5323, 0.3399, 0.424], ["N", 0.2711, 0.8409, 0.3882], ["O", 0.8722, 0.8214, 0.6659], ["Al", 0.7541, 0.7346, 0.4], ["Al", 0.5938, 0.8307, 0.2512], ["Al", 0.2269, 0.438, 0.3746], ["Al", 0.0082, 0.4787, 0.6896], ["Al", 0.8282, 0.4929, 0.7613], ["N", 0.6584, 0.5717, 0.6668], ["N", 0.0234, 0.5951, 0.7395], ["Al", 0.4644, 0.6588, 0.3846], ["Al", 0.3987, 0.6015, 0.2722], ["N", 0.5639, 0.8675, 0.7979], ["H", 0.1942, 0.3891, 0.248], ["H", 0.3232, 0.4173, 0.2147], ["H", 0.7378, 0.2821, 0.2346], ["H", 0.0049, 0.8601, 0.205], ["H", 0.6548, 0.2482, 0.9191], ["H", 0.6679, 0.6236, 0.8902], ["H", 0.4085, 0.9886, 0.8959], ["H", 0.1286, 0.0307, 0.8717]]}, "definitions": "The barrier for holes is the channel's valence edge less the insulator's, and that for electrons is the insulator's conduction edge less the channel's. By our own rule, the glass's valence edge passes over one filled level for every 20 anions, which in oxides usually puts it 0.2 to 0.7 eV under the highest, and with nitrogen can put it further. Its conduction edge passes over up to as many empty levels that are spread over fewer than ten atoms.", "run_times": ["r²SCAN and HSE06 on the channel in our DFT code, 2 runs (3 to 12 atoms): 10 to 58 s each on 16 vCPUs (AMD EPYC).", "melt, quench and vibrations of the glass with PET-MAD, 6 runs (135 atoms): 2,981 to 3,969 s each on 4 vCPUs (AMD EPYC).", "r²SCAN relaxation of the glass in our DFT code, 6 runs (135 atoms): 101 to 313 s each on 16 vCPUs (AMD EPYC, Intel Xeon).", "levels of the glass in our DFT code, once with HSE06 and twice with dielectric-dependent PBE0, 6 runs (135 atoms): 125 to 267 s each on 16 vCPUs (AMD EPYC).", "melt and quench of the film with PET-MAD, 16 runs (176 atoms): 951 to 3,625 s each on 4 vCPUs (AMD EPYC, Intel Xeon).", "relaxation of the sheet on the film with PET-MAD and D3, 16 runs (212 atoms): 435 to 797 s each on 4 vCPUs (AMD EPYC).", "r²SCAN+rVV10 relaxation of the stack in our DFT code, 16 runs (212 atoms): 73 to 247 s each on 16 vCPUs (AMD EPYC, Intel Xeon)."]}